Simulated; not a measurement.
{"reaction": "[TiO₂Cl(OH)]²⁻ + 2 H₂O + H⁺ + e⁻ ⇌ [TiCl(OH)₄(H₂O)]²⁻", "what": "Reduction of Ti(IV) with 1 × chloride, at a net charge of −2, to Ti(III), with a proton for each electron", "ligand": {"name": "chloride", "as_a_neutral_molecule": "HCl", "SMILES_without_its_movable_protons,_and_with_its_donors_numbered": "[Cl-:1]"}, "about": "An equilibrium in water at 25 °C and infinite dilution, of the sort that decides what wet etches, cleans and polishes dissolve and keep in solution. A complex here has one central atom, and is given in its lowest form found, with whatever number of bound waters that has. Ions and ligands are crossed to fill series, so many of these species would really precipitate, polymerise or react further, or form too slowly to be seen, and none of that is considered.", "series": ["Reduction of M(IV) with 1 × chloride, at a net charge of −2, to M(III), with a proton for each electron", "Reduction of Ti(IV) with 1 × L, at a net charge of −2, to Ti(III), with a proton for each electron", "Reduction of Ti(IV) with n × chloride, at a net charge of −2, to Ti(III), with a proton for each electron", "Reduction of Ti(IV) with 1 × chloride, at a net charge of q, to Ti(III), with a proton for each electron"], "method": {"solvent": "There are two models of the water, both inside a continuum. The fuller one gives each solute 12 explicit outer waters, beyond any that are bound to its centre. The other has no outer waters. The continuum has no hydrogen bonds, and hydrates small or highly charged ions too weakly, so without outer waters a reaction that neutralises charge is often too favourable by many powers of ten.", "structures": "The learned potential OrbMol-v2, with a cheap continuum and corrections from DFT, searched the number of bound waters, the donors, the protons' places, the shape and the conformation. The lowest forms were then relaxed in B3LYP-D4 by PySCF, in C-PCM water with SMD's radii, with def2-SVP on H to F, def2-TZVP on heavier atoms (less the main groups' f functions), and diffuse functions on N, chalcogens and halogens. They were ranked by their free energy in ωB97M-V, the main method, less 8 kJ/mol for each bound water, which is our estimate of its gain from outer waters. The lowest was given outer waters, as were any close second and any likely form with one or two more bound waters, which may last only among outer ones. The lowest of those was then taken, by that method and the potential's vibrations, or by DFT's own where those were in doubt. It's used in every method. The model with no outer waters uses the form from which that cluster was begun, which needn't be its own lowest. Except under its clusters, a species is described below as it is with no outer waters.", "outer_waters": "The learned potential searched about 250 arrangements of the outer waters on that form, and B3LYP-D4 relaxed the whole of the likeliest cluster in which the solute keeps its protons and ligands. Its vibrations are from one-sided differences of DFT's forces, less the potential's estimate of their anharmonic error. A solute X has the chemical potential of X(H₂O)₁₂, less that of (H₂O)₁₂ at a twelfth of the liquid's concentration. One minimum so stands for the liquid's many arrangements. Bound waters may come off as it relaxes, which leaves more than 12 outer ones, and those further ones are subtracted at water's own chemical potential. The solute's conformation isn't searched again among the waters, so it may keep an inner hydrogen bond that they would really open. A free ligand, or an ion with only water's ligands, usually has the mean of two or three independent searches. Any CCSD(T) value with outer waters is ωB97M-V's, plus what CCSD(T) changes in the reaction without them, in which each proton is for this counted as H₃O⁺ less H₂O. There is none if a species has another form among the waters.", "free_energies": "All methods share the terms for nuclear motion: a rigid rotor with B3LYP-D4's unscaled harmonic vibrations, from differences of its forces, with Grimme's free-rotor entropy for modes under about 100 cm⁻¹. Small imaginary wavenumbers, which waters' nearly free turns often give, count as real. The terms include the spin's multiplicity and the symmetry number, which for a complex and its clusters is that of its donors on the nearest ideal polyhedron, halved if it's chiral and its ligand isn't. A linear complex has the whole molecule's, if that is larger. Other forms, conformers and orbital degeneracy aren't counted. Solutes are at 1 mol/L, and water is the pure liquid.", "stand_ins": "So it searched again, with a closed-shell element standing in for the centre, for the forms and outer waters of [TiO₂Cl(OH)]²⁻, and for the forms and outer waters of [TiCl(OH)₄]²⁻. DFT relaxed both results with the real element, and the second was taken if it was clearly lower or a new form.", "energies": "Final energies are single points by PySCF, in the def2-TZVPD basis with density fitting, in SMD's continuum of water at 25 °C, with SMD18's radii for Br and I and at least 2 Å for each metal. Elements past Kr have def2's scalar-relativistic core potentials, and there is no other relativity, no spin–orbit coupling and no counterpoise correction. The second continuum is C-PCM, with 1.2 times the van der Waals radii (1.32 Å for H, and at least 2.4 Å for metals) and no surface tensions. The values in a vacuum are on the same structures. There most ions with two or more negative charges don't bind their last electrons, which only the basis holds in. Open shells are unrestricted. Several fillings of the centre's open shell were tried where its levels lie close.", "water": "With outer waters, a water molecule's chemical potential is the step from (H₂O)₁₂ to (H₂O)₁₃, by the means of about 16 searches of each. Without them, it's that of one molecule in the continuum, at 55.34 mol/L.", "electrons": "The electron is at the standard hydrogen electrode, with H₂ gas at 1 bar calculated in the same method.", "properties": "Charges, spins and Wiberg's bond orders are of ωB97M-V's orbitals in SMD, in intrinsic atomic orbitals that are built on the free atoms' Hartree–Fock orbitals. The frontier levels are that calculation's too, where the lowest empty one is often a diffuse state, and the dipole is about the centre of mass.", "tests": "Of 464 species that were searched again with twice the starts, 13 came out over 14 kJ/mol lower with outer waters, which is 2.5 powers of ten in a constant, and 13 as much higher. The largest fall was 25 kJ/mol. Of 925 searches of outer waters on ions that had several, 1 ended over 25 kJ/mol above their middle one, or the lower of two. Such a stray is left out, but wouldn't be noticed in a complex with a ligand, which nearly always has only one. In 189 reactions with no outer waters, ωB97M-V/def2-QZVPPD was 2.9 kJ/mol from the main method on average (4.2% of their free energies' mean size). In 189 reactions with no outer waters, ωB97M-V by Psi4 was 0.9 kJ/mol from the main method on average (1.3% of their free energies' mean size).", "runs": "The runs below include those on rival forms, whose warnings needn't apply to the forms that are used."}, "results": [{"model": "with 12 outer waters", "equation": "[TiO₂Cl(OH)]²⁻ + 2 H₂O + H⁺ + e⁻ ⇌ [TiCl(OH)₄(H₂O)]²⁻", "known_error": "Against 76 potentials that were measured, or follow from measured constants, ωB97M-V's values with 12 outer waters were 0.20 V off on average (34% of their mean size), with a mean error of +0.12. The other methods' average misses were: PBE0-D3(BJ) 0.19, r²SCAN-D4 0.31, CCSD(T) 0.08 (on 12). Between like-charged cases that differ only in the ion or the ligand, the 104 changes were off by 35% of their measured mean size, and 96% of the 83 of 0.2 V or more had the right sign. Within one oxidation state, the 46 changes were off by 14% of their measured mean size, and 100% of the 35 of 0.2 V or more had the right sign. The check of ωB97M-V, whose marks were 0.3 V, 50% and 85%, was passed. For the 2 with this case's charges, the mean error was −0.12. For the 6 with this ligand, the mean error was +0.02, with a standard deviation of 0.19. Too few have this ion to give an error for those.", "scatter": "Independent searches of one solute's outer waters scatter by about 6 kJ/mol, which here is a standard deviation of about 0.08 in the value.", "standard potential against the hydrogen electrode, in V": {"ωB97M-V": 0.02, "PBE0-D3(BJ)": -0.39, "r²SCAN-D4": -0.73}, "agreement": "The 3 methods differ in sign, and span 0.75. They share the structures and the model of the water, whose errors aren't in that spread."}, {"model": "with no outer waters", "equation": "[TiO₂Cl(OH)]²⁻ + H₂O + H⁺ + e⁻ ⇌ [TiCl(OH)₄]²⁻", "known_error": "Against 76 potentials that were measured, or follow from measured constants, ωB97M-V's values with no outer waters were 0.47 V off on average (83% of their mean size), with a mean error of +0.43. The other methods' average misses were: PBE0-D3(BJ) 0.36, r²SCAN-D4 0.27, LC-ωPBE-D3(BJ) 0.44, CCSD(T) 0.29 (on 12). Between like-charged cases that differ only in the ion or the ligand, the 104 changes were off by 29% of their measured mean size, and 99% of the 83 of 0.2 V or more had the right sign. Within one oxidation state, the 46 changes were off by 18% of their measured mean size, and 100% of the 35 of 0.2 V or more had the right sign. The check of ωB97M-V, whose marks were 0.3 V, 50% and 85%, was missed. For the 2 with this case's charges, the mean error was −0.19. For the 6 with this ligand, the mean error was +0.51, with a standard deviation of 0.38. Too few have this ion to give an error for those.", "standard potential against the hydrogen electrode, in V": {"ωB97M-V": -0.06, "PBE0-D3(BJ)": -0.26, "r²SCAN-D4": -0.69, "LC-ωPBE-D3(BJ)": -0.05}, "agreement": "The 4 methods agree in sign, and span 0.64. They share the structures and the model of the water, whose errors aren't in that spread.", "in_another_continuum": {"ωB97M-V in C-PCM": 0.15}}], "change_per_unit_of_pH_V": -0.059, "free_energy's_parts_kJ_per_mol, with H₂ as the reductant": {"ωB97M-V energy in a vacuum": -136.3, "ωB97M-V SMD solvation": 94.4, "B3LYP-D4 nuclear motion, with spin and symmetry": 47.6, "total with no outer waters": 5.7, "ωB97M-V change to the model with outer waters": -7.5, "total with 12 outer waters": -1.8}, "species": [{"species": "[TiO₂Cl(OH)]²⁻", "spin": "singlet", "coordination_number": 4, "shape": "tetrahedral", "bonds_to_the_centre": [{"donor": "Cl", "B3LYP-D4_lengths_Å": [2.389], "ωB97M-V_bond_orders": [0.58]}, {"donor": "O", "B3LYP-D4_lengths_Å": [1.726, 1.728], "ωB97M-V_bond_orders": [1.48, 1.48]}, {"donor": "OH", "B3LYP-D4_lengths_Å": [1.921], "ωB97M-V_bond_orders": [0.69]}], "ωB97M-V_charges_e": {"Ti": 1.21, "Cl": -0.63, "OH": -0.56, "O, on average": -1.01}, "most_positive_proton": {"on": "O", "ωB97M-V_charge_e": 0.384, "B3LYP-D4_bond_length_Å": 0.968}, "ωB97M-V_levels_eV": {"highest filled": -9.073, "lowest empty": 0.829}, "ωB97M-V_dipole_D": 6.6, "ωB97M-V_SMD_solvation_energy_kJ_per_mol": -917.9, "B3LYP-D4_zero_point_energy_kJ_per_mol": 48.6, "symmetry_number": 1, "searched": {"relaxations by the learned potential": 396, "constitutions ranked by DFT": 19, "forms that DFT began to relax": 14}, "B3LYP-D4_harmonic_wavenumbers_cm⁻¹": "133 162 201 213 256 279 342 535 574 776 851 3811", "B3LYP-D4_atoms_Å": "Ti 0.000 0.000 0.000; Cl -1.002 2.169 0.015; O -1.335 -1.247 -0.592; O 1.355 0.019 -1.069; O 0.471 -0.421 1.609; H -1.376 -1.435 -1.542", "its_clusters_with_outer_waters": [{"hydrogen_bonds_given_to_the_outer_waters": 1, "hydrogen_bonds_taken_from_them": 7, "ωB97M-V_charge_on_them_e": -0.56, "B3LYP-D4_bonds_to_the_centre_Å": {"Cl": [2.348], "O": [1.739, 1.748], "OH": [1.875]}, "ωB97M-V_chemical_potential_less_that_with_no_outer_waters_kJ_per_mol": -45.6}], "the_first_cluster's_B3LYP-D4_atoms_Å": "Ti 0.000 0.000 0.000; Cl -1.717 1.484 -0.604; O -0.416 -1.714 -0.637; O 1.496 0.554 -0.693; O 0.120 -0.058 1.743; H -0.004 -2.055 -1.466; O -1.409 -3.510 1.192; H -1.328 -2.978 2.013; H -1.053 -2.908 0.494; O 4.498 2.316 1.341; H 4.095 2.147 2.220; H 3.758 2.674 0.789; O 3.880 -0.200 0.284; H 4.242 0.645 0.640; H 2.989 0.066 -0.085; O 2.399 -0.362 -3.056; H 3.331 -0.585 -2.837; H 2.043 0.023 -2.208; O -1.093 -1.744 3.380; H -0.629 -1.084 2.782; H -0.408 -2.046 3.995; O 0.817 -2.568 -2.986; H 1.455 -1.809 -3.064; H 1.370 -3.345 -2.813; O 0.472 4.190 1.391; H 0.794 4.980 1.850; H 0.451 3.477 2.086; O 2.540 -0.823 2.684; H 3.093 -0.751 1.874; H 1.631 -0.576 2.358; O 4.983 -0.959 -2.089; H 5.636 -0.297 -2.362; H 4.682 -0.668 -1.189; O 0.455 2.172 3.195; H 1.385 2.078 3.493; H 0.300 1.348 2.650; O 2.409 3.074 -0.280; H 1.729 3.511 0.283; H 2.048 2.163 -0.449; O 3.167 1.591 3.716; H 2.990 0.650 3.438; H 3.578 1.539 4.592"}, {"species": "[TiCl(OH)₄]²⁻", "spin": "doublet", "spins_tried": ["doublet"], "ωB97M-V_⟨S²⟩": 0.752, "coordination_number": 5, "shape": "trigonal bipyramidal", "opposite_each_other": ["Cl and OH"], "bonds_to_the_centre": [{"donor": "Cl", "B3LYP-D4_lengths_Å": [2.632], "ωB97M-V_bond_orders": [0.34]}, {"donor": "OH", "B3LYP-D4_lengths_Å": [1.954, 1.954, 1.98, 1.996], "ωB97M-V_bond_orders": [0.66, 0.66, 0.62, 0.61]}], "ωB97M-V_charges_e": {"Ti": 1.27, "Cl": -0.76, "OH, on average": -0.63}, "ωB97M-V_spin_on_the_centre": 0.97, "most_positive_proton": {"on": "O", "ωB97M-V_charge_e": 0.368, "B3LYP-D4_bond_length_Å": 0.969}, "ωB97M-V_levels_eV": {"highest filled": -6.515, "lowest empty": 0.796}, "ωB97M-V_dipole_D": 4.19, "ωB97M-V_SMD_solvation_energy_kJ_per_mol": -854.3, "B3LYP-D4_zero_point_energy_kJ_per_mol": 131.3, "symmetry_number": 3, "searched": {"relaxations by the learned potential": 264, "constitutions ranked by DFT": 10, "forms that DFT began to relax": 14}, "B3LYP-D4_harmonic_wavenumbers_cm⁻¹": "28i 90 103 143 170 172 180 199 211 332 340 417 446 508 512 524 577 594 608 657 3777 3784 3790 3791", "B3LYP-D4_atoms_Å": "Ti 0.000 0.000 0.000; Cl 1.950 1.296 1.202; O -0.694 -0.392 1.785; O -0.265 1.609 -1.076; O 1.350 -1.272 -0.694; O -1.488 -0.973 -0.906; H -0.172 0.047 2.473; H 0.309 2.332 -0.784; H 2.243 -1.034 -0.404; H -1.207 -1.756 -1.402", "forms_compared_with_outer_waters": {"about": "Each is from its own search, and as DFT left it. Their free energies are by ωB97M-V and B3LYP-D4's vibrations, since the learned potential's were in doubt here.", "forms": [{"form": "[TiCl(OH)₄(H₂O)]²⁻", "spin": "doublet", "shape": "octahedral", "donors": {"Cl": 1, "OH": 4, "H₂O": 1}, "free_energy_kJ_per_mol": 0}, {"form": "[TiCl(OH)₄]²⁻", "spin": "doublet", "shape": "trigonal bipyramidal", "donors": {"Cl": 1, "OH": 4}, "free_energy_kJ_per_mol": 12}]}, "its_clusters_with_outer_waters": [{"its_form_in_this_cluster": {"form": "[TiCl(OH)₄(H₂O)]²⁻", "spin": "doublet", "shape": "octahedral", "donors": {"Cl": 1, "OH": 4, "H₂O": 1}}, "hydrogen_bonds_given_to_the_outer_waters": 5, "hydrogen_bonds_taken_from_them": 11, "ωB97M-V_charge_on_them_e": -0.67, "B3LYP-D4_bonds_to_the_centre_Å": {"Cl": [2.822], "OH": [1.954, 1.985, 2.002, 2.021], "H₂O": [2.439]}, "ωB97M-V_chemical_potential_less_that_with_no_outer_waters_kJ_per_mol": -44.0}], "the_first_cluster's_B3LYP-D4_atoms_Å": "Ti 0.000 0.000 0.000; Cl 2.420 1.199 0.817; O -0.256 -0.344 1.938; O 0.196 1.027 -1.650; O 1.169 -1.585 -0.455; O -1.617 -1.020 -0.597; H 0.359 -0.068 2.641; H 0.815 1.775 -1.721; H 2.106 -1.365 -0.562; H -1.363 -1.828 -1.079; O -1.454 1.878 0.554; H -2.140 1.543 1.174; H -1.901 2.153 -0.278; O -3.375 -1.979 1.152; H -2.714 -1.619 0.489; H -2.804 -2.370 1.844; O -2.194 2.263 -2.077; H -2.851 1.528 -2.065; H -1.314 1.799 -2.059; O 1.431 -3.335 1.564; H 0.583 -3.284 2.053; H 1.291 -2.725 0.786; O -5.534 -0.437 0.392; H -4.846 -1.007 0.804; H -5.588 0.340 0.968; O 1.381 -0.023 4.322; H 2.065 -0.537 3.828; H 1.780 0.849 4.458; O -2.719 0.517 2.585; H -3.233 -0.213 2.193; H -1.783 0.193 2.470; O 2.167 3.242 -1.569; H 1.676 4.001 -1.219; H 2.392 2.712 -0.773; O -3.766 -0.013 -1.821; H -2.960 -0.414 -1.384; H -4.451 -0.050 -1.122; O 3.102 -1.391 2.650; H 2.530 -2.122 2.308; H 3.004 -0.677 1.987; O -1.107 -2.720 2.731; H -0.790 -1.802 2.465; H -1.144 -2.706 3.698; O -0.173 -3.280 -1.961; H 0.434 -2.690 -1.425; H -0.238 -4.100 -1.450; O 0.406 3.489 1.836; H 1.158 2.889 1.661; H -0.338 3.021 1.394"}], "run_times": ["a search by a learned potential (OrbMol-v2, with a cheap continuum), with single points by B3LYP-D4 in C-PCM water in PySCF, 2 runs (3 to 12 atoms): 18 to 140 s each on 8 vCPUs (AMD EPYC).", "relaxation of the likeliest forms by B3LYP-D4 in C-PCM water, in PySCF, 5 runs (12 to 15 atoms): 74 to 645 s each on 8 vCPUs (AMD EPYC).", "a search by a learned potential (OrbMol-v2, with a cheap continuum), with single points and forces by B3LYP-D4 in C-PCM water in PySCF, 2 runs (13 to 15 atoms): 105 to 289 s each on 8 vCPUs (AMD EPYC).", "a search by a learned potential (OrbMol-v2, with a cheap continuum and a closed-shell stand-in for the centre), with single points and forces by B3LYP-D4 in C-PCM water in PySCF, 2 runs (13 to 15 atoms): 165 to 208 s each on 8 vCPUs (AMD EPYC).", "relaxation of the likeliest forms by B3LYP-D4 in C-PCM water, in PySCF (3 atoms): 17 s on 4 vCPUs (AMD EPYC).", "vibrations by B3LYP-D4 in C-PCM water, in PySCF, 3 runs (2 to 6 atoms): 5 to 112 s each on 4 vCPUs (AMD EPYC).", "def2-TZVPD single points in PySCF, in four functionals in SMD water, and in ωB97M-V also in C-PCM and a vacuum, 6 runs (2 to 10 atoms): 5 to 324 s each on 4 vCPUs (AMD EPYC, Intel Xeon).", "a search for forms with more bound waters by a learned potential (OrbMol-v2, with a cheap continuum), with single points by B3LYP-D4 in C-PCM water in PySCF, 2 runs (12 to 13 atoms): 39 to 50 s each on 8 vCPUs (AMD EPYC, Intel Xeon).", "a search of outer waters by a learned potential (OrbMol-v2, with a cheap continuum), 3 runs (42 to 49 atoms): 395 to 893 s each on 32 vCPUs (AMD EPYC, Intel Xeon).", "relaxation with outer waters by B3LYP-D4 in C-PCM water, in PySCF, 6 runs (42 to 49 atoms): 688 to 3,844 s each on 16 vCPUs (AMD EPYC, Intel Xeon).", "a search of outer waters by a learned potential (OrbMol-v2, with a cheap continuum), with a closed-shell stand-in for the centre, 3 runs (42 to 49 atoms): 728 to 1,073 s each on 32 vCPUs (AMD EPYC, Intel Xeon).", "vibrations with outer waters by B3LYP-D4 in C-PCM water, in PySCF, 6 runs (42 to 49 atoms): 1,216 to 2,815 s each on 32 vCPUs (AMD EPYC).", "def2-TZVPD single points in PySCF, in three functionals in SMD water, 3 runs (42 to 49 atoms): 828 to 1,691 s each on 16 vCPUs (AMD EPYC, Intel Xeon).", "vibrations by B3LYP-D4 in C-PCM water, in PySCF (10 atoms): 116 s on 16 vCPUs (AMD EPYC).", "relaxation by B3LYP-D4 in C-PCM water, in PySCF (2 atoms): 17 s on 4 vCPUs (AMD EPYC)."]}